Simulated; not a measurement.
{"formula": "Mn2ZnAs2", "space_group": "P-3m1", "property": "relaxed structure and ground state", "method": {"name": "PBEsol", "program": "dft", "in_general": "The crystal is relaxed with density functional theory in a plane-wave PAW code, using PBEsol, a GGA functional, with spin. DFT starts from a learned potential's guess (PET-MAD or PET-OMat) where that lies near the starting structure, and from the starting structure too where the guess goes far. A few collinear magnetic orders are tried wherever a moment survives, and the relaxation keeps the starting symmetry unless such an order lowers it. All this is at 0 K, for perfectly ordered crystals, without zero-point energy, spin–orbit coupling, a Hubbard U or long-range dispersion forces.", "caveats": ["This follows a structure of 1991, with all the Zn in octahedra. The real crystal may have Zn and Mn mixed."]}, "values": {"volume_Å3_per_atom": 16.71, "density_g_per_cm3": 6.46, "formation_energy_eV_per_atom": 0.114, "band_gap_eV": 0.0, "magnetic_order": "antiferromagnetic", "net_spin_moment_μB_per_formula_unit": 0.0, "largest_atomic_spin_moment_μB": 2.85}, "structure": {"cell": {"a": 3.836, "c": 6.555}, "sites": [["Mn", "2d", "1/3", "2/3", 0.4031], ["Zn", "1a", 0, 0, 0], ["As", "2d", "1/3", "2/3", 0.767]], "relaxed_in": "PBEsol", "starting_structure": "a calculated one from the Materials Project", "before_relaxation": {"space_group": "P-3m1", "cell": {"a": 3.958, "c": 6.418}, "sites": [["Mn", "2d", "1/3", "2/3", 0.3775], ["Zn", "1a", 0, 0, 0], ["As", "2d", "1/3", "2/3", 0.7563]]}}, "notes_on_the_results": {"notes": ["Relaxed Mn₂ZnAs₂: space group P-3m1, 5 atoms in the primitive cell, 16.71 Å³ per atom, 6.46 g/cm³", "Neighbours: Mn has 4 As (1 at 2.39 and 3 at 2.48 Å) and 3 Mn at 2.55 Å [MnAs₄ tetrahedron, angles 101 to 117°]. Zn has 6 As at 2.69 Å [ZnAs₆ octahedron]. As has 4 Mn (1 at 2.39 and 3 at 2.48 Å) and 3 Zn at 2.69 Å. The shortest Mn–Zn distance is 3.45 Å and Zn–Zn 3.84 Å.", "Formation energy: 0.114 eV per atom, from α-Mn (space group I-43m, taken as ferrimagnetic, unlike the real metal), hcp Zn (space group P6_3/mmc) and grey As (space group R-3m).", "Magnetism: antiferromagnetic, with no net moment. Spins are opposed in all of the Mn–Mn pairs at 2.55 Å. The spins form (001) layers 1.3 to 5.3 Å apart, two up and two down. The moments within atomic spheres, whose radii are about 0.4 of each atom's shortest bond and so grow with it, are Mn ±2.85, Zn ±0.06 μB.", "This is the lowest state found from 21 collinear starts. On one structure close to the final one, rougher runs with fewer k-points give the states these energies in meV per Mn, by the share of Mn–Mn pairs that are opposed: this order (all at 2.55 Å and none at 5.73 Å), −197; all at 2.55 Å and all at 5.73 Å, −190; 2/3 at 2.55 Å and 2/3 at 5.73 Å, −90; 1/3 at 2.55 Å and 1/3 at 5.73 Å, −19.2; parallel (2.0 μB on Mn), 0. With each relaxed and with the full k-points, this state lies 108 meV per Mn below parallel spins. The list leaves out further states, from −4.8 up.", "Band gap (PBEsol): none, so it is a metal. The density of states at the Fermi level, averaged over about 0.1 eV, is 0.44 per eV per atom."]}, "run_times": {"this_calculation": ["The learned potential PET-OMat, first guess at the structure, which DFT may not use (5 atoms): 8 s on 4 vCPUs (AMD EPYC).", "PBEsol single point, 29 runs: from 4 s (5 atoms, 144 k-points, spin-polarised) to 24 s (10 atoms, 288 k-points, spin-polarised, light settings) on 4 vCPUs, summing to 5.2 min.", "PBEsol single point (10 atoms, 288 k-points, spin-polarised, light settings): 8 s on 16 vCPUs (AMD EPYC).", "PBEsol relaxation, 3 runs (5 atoms, spin-polarised): from 21 s (450 k-points, 7 steps) to 29 s (576 k-points, 8 steps) on 4 vCPUs, summing to 73 s.", "PBEsol relaxation (10 atoms, 300 k-points, spin-polarised, 6 steps): 11 s on 16 vCPUs (AMD EPYC).", "PBEsol single point with band energies (10 atoms, 676 k-points, bands at 178 k-points, spin-polarised): 15 s on 16 vCPUs (Intel Xeon).", "Together these used 35 vCPU-minutes."]}}